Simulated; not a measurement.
{"title": "Selective deposition: binding and first reactions of Si₂Cl₆ [hexachlorodisilane] on amorphous Si₃N₄ with 4.3 NH₂ and 4.3 NH per nm²", "notation": "A star marks what is bound to the surface. SiCl₃ is trichlorosilyl.", "series": [{"series": "Selective deposition: Si₂Cl₆ [hexachlorodisilane] on each surface", "what_changes": "the surface"}, {"series": "Selective deposition: each precursor on amorphous Si₃N₄ with 4.3 NH₂ and 4.3 NH per nm²", "what_changes": "the precursor"}], "method": {"slab": "The slab was cut from a glass that learned NEP potentials quenched from the melt, and that r²SCAN+rVV10 relaxed to zero stress. Its lower part is held, and the cut bonds there are capped with H. The learned PET-MAD-S 1.6 annealed both the glass and the slab's top, and r²SCAN+rVV10 then chose among several forms. For this record DFT relaxed all but the 39 held atoms of the slab's 105 (Si₃₁N₄₆H₂₈), in a periodic cell of 10.73 by 10.87 Å at 87° (1.16 nm²) that is 30 Å high.", "dft": "Plane-wave PAW DFT, with a cutoff of 510 eV (around which the plane waves fade out), the Γ point alone, Gaussian smearing of 0.01 eV and a dipole correction. Each gas is one molecule in a box, at the same cutoff. Structures were converged on r²SCAN+rVV10's own forces, to 0.03 eV/Å unless a doubt says otherwise, by our optimiser, in which a learned potential only chooses the next point. Each energy is then a single point with a search for lower electronic states, magnetic ones included. The values in HSE06-D3(BJ), optB88-vdW, rev-vdW-DF2 and ωB97M-V are such single points on r²SCAN+rVV10's structures, and not those methods' own minima or saddles.", "search_for_poses": "Poses of the whole molecule were proposed by the learned potential PET-MAD-S 1.6.0 and another learned potential, from 240 starts and by brief heating. DFT relaxed 7 of the lowest. The bound state is the lowest that stayed whole, of those and of the reactions' own starts, and a lower one may exist.", "search_for_reactions": "The sorts of reaction were chosen by rule, from the molecule's groups and the face's sites. Each was searched with the potential PET-MAD (PET-MAD-S 1.6, learned from r²SCAN without spin), with D3(BJ) added, from many docked starts at a few sites of each kind and from the lowest poses, by climbing from half-made bonds and by driving them. A second search with a learned potential proposed further paths. DFT followed the likeliest paths of the likeliest sorts, going by their tops and by how firmly their products are held. A product is its own path's, and a lower one may lie at another site. A saddle has a negative curvature in DFT, and was followed down on both sides. No barrier was searched for between the gas, the bound state and a path's own start. A lower path, or another reaction altogether, may exist.", "warnings": "The optimiser's points go through the program's interface for dynamics, which can warn of a trajectory's energy whenever the search jumps to an unrelated structure. A real change of electronic state at a given structure shows against its single point, and is then listed as a doubt.", "states": "All of these are r²SCAN+rVV10's, unless a key names another method. An atom's number is its place in the cell, and a bonded neighbour is any atom within about 1.3 times the sum of the covalent radii, which at a saddle can be a mere contact. Energies count from the surface before the step, with any arriving gas far away. An imaginary wavenumber is from DFT's curvature along a direction that the optimiser's model gave, so its size is a lower limit. Bader's charges are left out where their basins were doubtful, and on a slab with covalent bonds between like atoms, where their signs can mislead. Löwdin's are on another scale, and are too positive by the electrons that their orbitals miss, as their mean shows. A slab's gap and edges are those of the whole thin slab at its k-points, surface states and underside included, so they aren't the material's own. Where a molecule has no bound empty level, its LUMO is a state of its box. The dipole is the whole cell's, and is positive where its positive end is on top. Lists of vibrations hold the other atoms still, and so can give a smaller imaginary one. Positions are those of the molecule and the atoms that hold it, with the vacuum along +z."}, "known_errors": ["This method's transition states missed our check against measurements: r²SCAN+rVV10 put 18 of 19, mostly of small molecules on silicon and metals, lower against the gas than experiments do, and was off by 0.38 eV on average (76% of their mean size, or 3.7 decades in a rate at 250 °C), and rev-vdW-DF2 by 0.30 eV (59%). A second check judged r²SCAN+rVV10's mean errors by pass marks that we fixed beforehand. Its measurements are mostly of small molecules, and its desorptions mostly of weakly bound ones, near 200 K. The 55 free-energy barriers to desorption from metals were 22% off, mostly too high, which passes, but is no better than guessing one value for all (rev-vdW-DF2 was 30% off, mostly too low, and misses). Without Au and Ag r²SCAN+rVV10's error is 32%, which would miss. The 31 on bare oxides and graphite were 18% off, which passes (rev-vdW-DF2 was 29% off, and misses). The 20 prefactors of desorption were 1.5 decades off, mostly too high, which only just passes, but is no better than guessing one value for all. The 16 free-energy barriers to a first reaction on metals were 26% off, mostly too low, which misses (rev-vdW-DF2 was 26% off, mostly too low, and misses). The 14 free-energy barriers to a layer's decomposition on metals were 51% off, mostly too high, which misses, and is no better than guessing one value for all (rev-vdW-DF2 was 50% off, and misses). The worst was four times too high, in a perfect layer that left its fragments no free site, and 3 more layers gave no value. The 10 chances that a precursor reacts at a collision were 4.2 decades off, too high in 8, which misses, and is no better than guessing one value for all (rev-vdW-DF2 was 4.0 decades off, too high in 8, and misses). About half of those references are our estimates from the dose that saturates a face, whereas the calculation is for its best site. The 12 chances that H₂ or CH₄ reacts at a collision with a metal were 1.6 decades off, too high in 12, which passes (rev-vdW-DF2 was 1.0 decades off, too high in 10, and passes). The 43 full layers' densities were 27% off, which misses. On metals the outcome was right for 42 of 43 molecules that react on heating, and 18 of 27 that leave whole, which misses. Another 5 of its slowest cases hadn't ended. No rate was checked for a precursor of Mo, Ru or Hf, on a native oxide, or for any precursor on a layer.", "In r²SCAN+rVV10, 39 bound states moved by 0.02 eV on average (1% of the binding), and by 0.2 eV at most. The tops of 34 fastest reactions moved by 0.11 eV (11% of the barrier): four were lower by 0.1 to 0.5 eV, and three were higher, the worst by 0.8 and 1.2 eV. Once a slower reaction's top fell by 0.5 eV, which made it the fastest. Both searches share their potentials and their rules for sites, so they can miss the same path.", "Outside the rates, energies are electronic ones, extrapolated to no smearing, with no zero-point, thermal or entropy terms and no spin–orbit coupling. They hold for this slab and coverage, and the slab's size wasn't varied for this case.", "The face is one ideal slab, without steps, defects or impurities other than any that its description names, and it carries one such molecule in each cell.", "These are calculated steps on ideal slabs, and no forecast of whether or where a film grows, even where the methods agree. A rule that we built on such steps called 22 of 50 published cases of selective deposition rightly (44%), where always saying “no selectivity” gets 25.", "The Si₃N₄ slab isn't in its lowest form. The values here count from the slab as it was prepared, unless they say otherwise."], "doubts": ["This is one patch of 1.2 nm² of one glass, whose sites differ from each other and from other patches'. Its top has tetrahedra that share an edge, which may be unusually reactive.", "Some of these results are doubtful; see the notes after them."], "binding": {"value": {"quantity": "adsorption energy, which is negative where it binds. With its sign turned it's the barrier to desorption, if none lies in the way of adsorption", "eV": {"r²SCAN+rVV10": -1.27, "HSE06-D3(BJ)": -1.56, "optB88-vdW": -1.36, "rev-vdW-DF2": -1.15, "ωB97M-V": -1.38}, "agreement": "The slab's 5 methods with dispersion agree on the sign, and span 0.41 eV, or 32% of r²SCAN+rVV10's value."}, "relaxed_poses_above_the_lowest_in_r²SCAN+rVV10_eV": "0.00, 0.24, 0.29, 0.41, 0.62, 0.66, 0.68. These are the relaxations' own energies, before any search for a lower magnetic state.", "held_by": "1 bond between its Si and the face's N and 4 hydrogen bonds between its Cl and the face's H", "shortest_distances_Å": {"its Si to the face's N": 1.72, "its Cl to the face's H": 2.25}, "its_most_stretched_bond": "Si–Cl, by 13%", "states": {"the surface alone": {"bonded_neighbours_Å": {"N97": "H98 1.01, H99 1.01, Si63 1.72", "H98": "N97 1.01"}, "bader_charges_e": {"N97": -1.57, "H98": 0.38}, "gap_eV": {"r²SCAN+rVV10": 3.77, "HSE06-D3(BJ)": 4.4}, "band_edges_from_the_vacuum_eV": {"r²SCAN+rVV10": {"highest_filled": -4.53, "lowest_empty": -0.76}, "HSE06-D3(BJ)": {"highest_filled": -5.15, "lowest_empty": -0.75}}, "dipole_e_Å": 0.48}, "the free molecule": {"bonded_neighbours_Å": {"Si106": "Cl113 2.03, Cl111 2.03, Cl112 2.03, Si108 2.33", "Cl107": "Si108 2.03"}, "bader_charges_e": {"Si106": 2.27, "Cl107": -0.76}, "homo_lumo_gap_eV": {"r²SCAN+rVV10": 6.07, "HSE06-D3(BJ)": 6.81}}, "the bound molecule": {"bonded_neighbours_Å": {"N97": "H98 1.01, Si106 1.72, Si63 1.73", "H98": "N97 1.01", "Si106": "N97 1.72, Cl111 2.13, Cl112 2.27, Cl113 2.29, Si108 2.36", "Cl107": "Si108 2.04"}, "bader_charges_e": {"N97": -1.97, "H98": 0.39, "Si106": 2.47, "Cl107": -0.76, "sum over the atoms from the gas": -0.1}, "gap_eV": {"r²SCAN+rVV10": 3.98, "HSE06-D3(BJ)": 4.88}, "dipole_e_Å": -0.6}}, "vibrations": {"method": "r²SCAN+rVV10, harmonic, with imaginary wavenumbers written as negative", "moving_atoms": "H4Cl6N2Si2", "zero_point_energy_less_the_reactants_eV": 0.08, "wavenumbers_per_cm": [3532, 3452, 3276, 2886, 1635, 1599, 1383, 1224, 936, 929, 865, 608, 582, 574, 538, 529, 488, 433, 398, 373, 317, 307, 269, 258, 239, 229, 217, 202, 193, 187, 165, 139, 126, 113, 107, 100, 90, 60, 46, 43, 30, 20]}, "positions_Å": "Si63 1.45 4.29 12.43; N97 1.32 4.95 14.02; H98 0.36 5.16 14.26; Si106 2.26 5.01 15.47; Cl107 3.62 6.39 18.46; Si108 2.63 6.95 16.76; Cl109 3.75 8.44 15.87; Cl110 0.90 7.93 17.30; Cl111 3.17 3.23 16.19; Cl112 0.41 4.60 16.72; Cl113 4.22 5.47 14.36"}, "reactions": [{"sort": "exchange of its Cl with the face's N–H", "equation": "N–H* + Si₂Cl₆ → N–Si(SiCl₃)Cl₂* + HCl", "reacting_bonds": {"where_the_path's_search_began": "at an NH₂ bonded to one Si, with the proton brought to an NH₂ bonded to one Si", "bonds_to_form": ["Si106–N97"], "bonds_to_break": ["N97–H99", "Si106–Cl112"], "pairs_that_the_search_drew_together": ["H99–Cl112", "H99–N103"]}, "outcome": "One saddle was found on the path.", "values": [{"quantity": "barrier, from the bound molecule to the highest saddle", "eV": {"r²SCAN+rVV10": 0.72, "HSE06-D3(BJ)": 0.76, "optB88-vdW": 0.74, "rev-vdW-DF2": 0.7, "ωB97M-V": 0.82}, "agreement": "The slab's 5 methods with dispersion span 0.12 eV, or 17% of r²SCAN+rVV10's value."}, {"quantity": "energy of the highest saddle, from the reactants apart", "eV": {"r²SCAN+rVV10": -0.54, "HSE06-D3(BJ)": -0.79, "optB88-vdW": -0.63, "rev-vdW-DF2": -0.46, "ωB97M-V": -0.56}, "agreement": "The slab's 5 methods with dispersion agree on the sign, and span 0.33 eV, or 61% of r²SCAN+rVV10's value."}, {"quantity": "reaction energy with all the products on the surface, from the reactants apart", "eV": {"r²SCAN+rVV10": -1.23, "HSE06-D3(BJ)": -1.52, "optB88-vdW": -1.34, "rev-vdW-DF2": -1.12, "ωB97M-V": -1.35}, "agreement": "The slab's 5 methods with dispersion agree on the sign, and span 0.40 eV, or 33% of r²SCAN+rVV10's value."}, {"quantity": "reaction energy with the by-product in the gas, from the reactants apart", "eV": {"r²SCAN+rVV10": -0.32, "HSE06-D3(BJ)": -0.59, "optB88-vdW": -0.49, "rev-vdW-DF2": -0.31, "ωB97M-V": -0.47}, "agreement": "The slab's 5 methods with dispersion agree on the sign, and span 0.28 eV, or 87% of r²SCAN+rVV10's value."}, {"quantity": "desorption energy of the by-product, which includes the surface's relaxation afterwards, with no barrier searched for", "eV": {"r²SCAN+rVV10": 0.9, "HSE06-D3(BJ)": 0.93, "optB88-vdW": 0.85, "rev-vdW-DF2": 0.81, "ωB97M-V": 0.88}, "agreement": "The slab's 5 methods with dispersion agree on the sign, and span 0.12 eV, or 13% of r²SCAN+rVV10's value."}], "states": [{"state": "the path's start", "is": "a minimum", "energy_eV": -0.86, "lengths_Å": {"Si106–N97": 1.87, "N97–H99": 1.02, "Si106–Cl112": 2.21, "H99–Cl112": 2.42, "H99–N103": 3.29}, "bonded_neighbours_Å": {"N97": "H99 1.02, H98 1.03, Si106 1.87, Si63 1.91", "H99": "N97 1.02", "N103": "H104 1.01, H105 1.01, Si71 1.71", "Si106": "N97 1.87, Cl111 2.09, Cl112 2.21, Cl113 2.24, Si108 2.37", "Cl112": "Si106 2.21"}, "bader_charges_e": {"N97": -1.67, "H99": 0.43, "N103": -1.58, "Si106": 2.39, "Cl112": -0.77, "sum over the atoms from the gas": -0.06}, "loewdin_charges_e": {"N97": -0.74, "H99": 0.34, "N103": -0.88, "Si106": 0.93, "Cl112": -0.36, "mean of all atoms": 0.06}, "gap_eV": {"r²SCAN+rVV10": 3.62, "HSE06-D3(BJ)": 4.55}, "dipole_e_Å": -0.44}, {"state": "the saddle", "is": "a saddle", "energy_eV": -0.54, "lengths_Å": {"Si106–N97": 1.82, "N97–H99": 1.28, "Si106–Cl112": 2.27, "H99–Cl112": 2.67, "H99–N103": 1.39}, "angles_deg": {"H99–N97–Si106": 98, "Cl112–Si106–N97": 86}, "imaginary_wavenumber_per_cm": 1022, "bonded_neighbours_Å": {"N97": "H98 1.02, H99 1.28, Si106 1.82, Si63 1.83", "H99": "N97 1.28", "N103": "H105 1.01, H104 1.02, Si71 1.77", "Si106": "N97 1.82, Cl111 2.10, Cl113 2.22, Cl112 2.27, Si108 2.37", "Cl112": "Si106 2.27"}, "bader_charges_e": {"N97": -1.81, "H99": 0.49, "N103": -1.5, "Si106": 2.38, "Cl112": -0.76}, "loewdin_charges_e": {"N97": -0.81, "H99": 0.29, "N103": -0.77, "Si106": 0.94, "Cl112": -0.42, "mean of all atoms": 0.06}, "gap_eV": {"r²SCAN+rVV10": 3.72, "HSE06-D3(BJ)": 4.66}, "dipole_e_Å": -0.49}, {"state": "the path's end", "is": "a minimum", "energy_eV": -1.23, "lengths_Å": {"Si106–N97": 1.7, "N97–H99": 3.0, "Si106–Cl112": 2.93, "H99–Cl112": 2.01, "H99–N103": 1.06}, "bonded_neighbours_Å": {"N97": "H98 1.01, Si106 1.70, Si63 1.74", "H99": "N103 1.06", "N103": "H104 1.02, H105 1.02, H99 1.06, Si71 1.85", "Si106": "N97 1.70, Cl111 2.09, Cl113 2.11, Si108 2.34", "Cl112": "none"}, "bader_charges_e": {"N97": -2.0, "H99": 0.5, "N103": -1.4, "Si106": 2.36, "Cl112": -0.73}, "loewdin_charges_e": {"N97": -0.94, "H99": 0.32, "N103": -0.65, "Si106": 0.98, "Cl112": -0.58, "mean of all atoms": 0.06}, "gap_eV": {"r²SCAN+rVV10": 4.02, "HSE06-D3(BJ)": 4.91}, "dipole_e_Å": -0.55}, {"state": "the surface after the step", "is": "a minimum", "lengths_Å": {"Si106–N97": 1.68}, "bonded_neighbours_Å": {"N97": "H98 1.02, Si106 1.68, Si63 1.76", "N103": "H104 1.01, H105 1.01, Si71 1.72", "Si106": "N97 1.68, Cl111 2.05, Cl113 2.07, Si108 2.34"}, "loewdin_charges_e": {"N97": -0.94, "N103": -0.88, "Si106": 1.03, "mean of all atoms": 0.06}, "gap_eV": {"r²SCAN+rVV10": 3.46, "HSE06-D3(BJ)": 4.32}, "band_edges_from_the_vacuum_eV": {"r²SCAN+rVV10": {"highest_filled": -5.18, "lowest_empty": -1.73}, "HSE06-D3(BJ)": {"highest_filled": -5.82, "lowest_empty": -1.5}}, "dipole_e_Å": 0.05}, {"state": "the leaving gas", "is": "a molecule of HCl", "lengths_Å": {"H99–Cl112": 1.28}, "bonded_neighbours_Å": {"H99": "Cl112 1.28", "Cl112": "H99 1.28"}, "bader_charges_e": {"H99": 0.29, "Cl112": -0.29}, "loewdin_charges_e": {"H99": 0.28, "Cl112": -0.19, "mean of all atoms": 0.05}, "homo_lumo_gap_eV": {"r²SCAN+rVV10": 7.77, "HSE06-D3(BJ)": 8.29}}], "vibrations_at_its_top": {"method": "r²SCAN+rVV10, harmonic, with imaginary wavenumbers written as negative", "moving_atoms": "H4Cl6N2Si2", "zero_point_energy_less_the_reactants_eV": -0.02, "wavenumbers_per_cm": [3570, 3460, 3438, 1622, 1588, 1540, 1180, 889, 868, 809, 750, 664, 592, 583, 577, 562, 549, 531, 458, 395, 358, 289, 276, 266, 254, 231, 219, 195, 185, 168, 144, 133, 118, 108, 103, 87, 63, 54, 40, 32, 23, -989]}, "positions_Å": {"the saddle": "Si63 1.48 4.23 12.36; Si71 1.30 1.41 13.16; N97 1.30 4.61 14.14; H98 0.45 5.15 14.30; H99 0.99 3.43 14.51; N103 0.87 2.06 14.74; H104 1.58 1.88 15.46; H105 -0.03 1.79 15.11; Si106 2.39 5.03 15.54; Cl107 3.79 8.49 15.89; Si108 2.63 7.04 16.77; Cl109 0.87 8.00 17.23; Cl110 3.54 6.50 18.52; Cl111 3.40 3.36 16.32; Cl112 0.58 4.64 16.86; Cl113 4.13 5.54 14.28", "the surface after the step": "Si63 1.45 4.24 12.37; Si71 1.26 1.39 13.24; N97 1.42 5.05 13.93; H98 0.95 5.95 13.80; N103 0.70 1.74 14.83; H104 1.39 1.63 15.56; H105 -0.12 1.21 15.08; Si106 2.25 5.09 15.39; Cl107 1.57 6.12 18.83; Si108 0.72 5.43 17.11; Cl109 -0.62 6.84 16.44; Cl110 -0.34 3.74 17.55; Cl111 3.37 3.42 15.82; Cl113 3.56 6.70 15.51"}, "notes_on_the_results": {"doubts": ["At its path's end the HCl has given its proton to another atom, so its desorption energy includes its forming again."]}}, {"sort": "exchange of its SiCl₃ with the face's N–H", "equation": "N–H* + Si₂Cl₆ → N–SiCl₃* + SiHCl₃", "reacting_bonds": {"where_the_path's_search_began": "at an NH₂ bonded to one Si, with the proton of a neighbour, an NH₂ bonded to one Si", "bonds_to_form": ["H99–Si108", "Si106–N103"], "bonds_to_break": ["N97–H99", "Si106–Si108"], "pairs_that_the_search_drew_together": ["H104–N97"], "bonds_free_to_break_or_stay": ["N103–H104"]}, "outcome": "Two saddles were found on the path.", "values": [{"quantity": "barrier, from the bound molecule to the highest saddle", "eV": {"r²SCAN+rVV10": 0.9, "HSE06-D3(BJ)": 0.88, "optB88-vdW": 0.74, "rev-vdW-DF2": 0.72, "ωB97M-V": 0.82}, "agreement": "The slab's 5 methods with dispersion span 0.18 eV, or 20% of r²SCAN+rVV10's value."}, {"quantity": "energy of the highest saddle, from the reactants apart", "eV": {"r²SCAN+rVV10": -0.37, "HSE06-D3(BJ)": -0.68, "optB88-vdW": -0.62, "rev-vdW-DF2": -0.43, "ωB97M-V": -0.56}, "agreement": "The slab's 5 methods with dispersion agree on the sign, and span 0.31 eV, or 84% of r²SCAN+rVV10's value."}, {"quantity": "reaction energy with all the products on the surface, from the reactants apart", "eV": {"r²SCAN+rVV10": -1.55, "HSE06-D3(BJ)": -1.73, "optB88-vdW": -1.66, "rev-vdW-DF2": -1.38, "ωB97M-V": -1.76}, "agreement": "The slab's 5 methods with dispersion agree on the sign, and span 0.38 eV, or 25% of r²SCAN+rVV10's value."}, {"quantity": "reaction energy with the by-product in the gas, from the reactants apart", "eV": {"r²SCAN+rVV10": -1.11, "HSE06-D3(BJ)": -1.15, "optB88-vdW": -1.1, "rev-vdW-DF2": -0.99, "ωB97M-V": -1.25}, "agreement": "The slab's 5 methods with dispersion agree on the sign, and span 0.26 eV, or 23% of r²SCAN+rVV10's value."}, {"quantity": "desorption energy of the by-product, which includes the surface's relaxation afterwards, with no barrier searched for", "eV": {"r²SCAN+rVV10": 0.45, "HSE06-D3(BJ)": 0.58, "optB88-vdW": 0.57, "rev-vdW-DF2": 0.39, "ωB97M-V": 0.5}, "agreement": "The slab's 5 methods with dispersion agree on the sign, and span 0.19 eV, or 42% of r²SCAN+rVV10's value."}], "notes": ["Where two minima follow each other on the path, the saddle between them wasn't located. They can differ in conformation or in bonding."], "states": [{"state": "saddle 1", "is": "a saddle", "energy_eV": -0.37, "lengths_Å": {"H99–Si108": 3.19, "Si106–N103": 1.7, "N97–H99": 1.04, "Si106–Si108": 2.99, "H104–N97": 1.02, "N103–H104": 4.44}, "angles_deg": {"N97–H99–Si108": 135, "Si106–Si108–H99": 75, "Si108–Si106–N103": 84, "H104–N103–Si106": 88}, "imaginary_wavenumber_per_cm": 78, "bonded_neighbours_Å": {"N97": "H104 1.02, H98 1.03, H99 1.04, Si63 1.87", "H99": "N97 1.04", "N103": "H105 1.02, Si106 1.70, Si71 1.72", "H104": "N97 1.02", "Si106": "N103 1.70, Cl111 2.04, Cl112 2.10, Cl113 2.11", "Si108": "Cl109 2.08, Cl110 2.14, Cl107 2.31"}, "bader_charges_e": {"N97": -1.39, "H99": 0.47, "N103": -2.06, "H104": 0.44, "Si106": 2.98, "Si108": 1.6}, "gap_eV": {"r²SCAN+rVV10": 3.44, "HSE06-D3(BJ)": 4.13}, "dipole_e_Å": -1.05}, {"state": "the path's end", "is": "a minimum", "energy_eV": -1.56, "lengths_Å": {"H99–Si108": 1.46, "Si106–N103": 1.68, "N97–H99": 2.94, "Si106–Si108": 5.93, "H104–N97": 1.01, "N103–H104": 4.4}, "bonded_neighbours_Å": {"N97": "H98 1.01, H104 1.01, Si63 1.74", "H99": "Si108 1.46", "N103": "H105 1.01, Si106 1.68, Si71 1.73", "H104": "N97 1.01", "Si106": "N103 1.68, Cl112 2.04, Cl111 2.04, Cl113 2.05", "Si108": "H99 1.46, Cl109 2.03, Cl110 2.03, Cl107 2.04"}, "bader_charges_e": {"N97": -1.56, "H99": -0.66, "N103": -2.01, "H104": 0.38, "Si106": 3.09, "Si108": 2.96}, "gap_eV": {"r²SCAN+rVV10": 3.84, "HSE06-D3(BJ)": 4.55}, "dipole_e_Å": -0.08}, {"state": "the surface after the step", "is": "a minimum", "lengths_Å": {"Si106–N103": 1.68, "H104–N97": 1.01, "N103–H104": 4.36}, "bonded_neighbours_Å": {"N97": "H98 1.01, H104 1.01, Si63 1.73", "N103": "H105 1.01, Si106 1.68, Si71 1.73", "H104": "N97 1.01", "Si106": "N103 1.68, Cl112 2.04, Cl111 2.04, Cl113 2.05"}, "bader_charges_e": {"N97": -1.56, "N103": -2.0, "H104": 0.38, "Si106": 3.09}, "gap_eV": {"r²SCAN+rVV10": 3.84, "HSE06-D3(BJ)": 4.55}, "band_edges_from_the_vacuum_eV": {"r²SCAN+rVV10": {"highest_filled": -5.29, "lowest_empty": -1.45}, "HSE06-D3(BJ)": {"highest_filled": -5.92, "lowest_empty": -1.38}}, "dipole_e_Å": -0.01}]}], "rates": {"about": "Rates are by transition-state theory, from each named method's energies on r²SCAN+rVV10's structures, with a value for each temperature. The spread is the range of the methods' logarithms. rev-vdW-DF2 and optB88-vdW are close kin, so their agreement shows little. Gases are ideal, with their translation, rigid rotation, symmetry number and spin. Calculated vibrations are r²SCAN+rVV10's harmonic ones, of the whole molecule and of the surface's light atoms that it engages. A small imaginary one counts as real, and any under 50 cm⁻¹ is raised to that. Estimated vibrations come from a rule of ours, which turns a gas's rigid motions into soft vibrations and is fitted to calculated ones, so their prefactors are only typical ones. On 919 calculated states, most of them outside that fit, it misses the free energy's thermal part by 12% on average (about 13-fold in a rate at 280 °C), and by far more with bulky ligands, so it's shifted to match a like calculated state where there is one. Every site is taken to cover 0.2 nm², to match the calculated one, to ignore its neighbours and to trap each molecule that strikes it while it's empty. Desorption follows from that by detailed balance. “At once” marks a constant over kT/h, about 10¹³ s⁻¹, where this theory fails and no spread is given. A reaction's rate is how fast an unreacted site is converted for good, if that were its only reaction. A product can fall back until its by-product leaves, or until a further step uses it up, which is assumed to take a second. Only the time that a site spends unreacted is counted, so a rate can exceed that step's. The rate includes the wait for a molecule, so it can't exceed the collisions, and methods that all reach that limit may still differ on the barrier. Tunnelling, other conformers and a weakly bound molecule's free gliding are left out, so the spread isn't the whole error. These are single steps on an ideal face, and not rates of growth.", "celsius": [150, 250, 350, 450], "gas_pressure_Pa": 10, "log10_collisions_with_a_site_per_second": [4.2, 4.1, 4.1, 4.1], "the_whole_molecule": {"vibrations": "calculated", "entropy_of_adsorption_J_per_mol_K_at_250_C_and_1_bar": -215, "desorption": {"log10_prefactor_per_second_at_250_C": 19.1, "arrhenius_activation_energy_eV_at_250_C": {"r²SCAN+rVV10": 1.14, "rev-vdW-DF2": 1.03, "optB88-vdW": 1.24, "HSE06-D3(BJ)": 1.43, "ωB97M-V": 1.26}, "log10_rate_constant_per_second": {"r²SCAN+rVV10": [5.5, 8.1, 9.9, 11.1], "rev-vdW-DF2": [6.9, 9.2, 10.8, 11.9], "optB88-vdW": [4.4, 7.2, 9.1, 10.5], "HSE06-D3(BJ)": [2.1, 5.4, 7.6, 9.1], "ωB97M-V": [4.2, 7.0, 9.0, 10.3], "spread": [4.8, 3.8, 3.2, 2.8]}}, "log10_share_of_sites_taken_if_it_did_not_react": {"r²SCAN+rVV10": [-1.3, -4.0, -5.8, -7.1], "rev-vdW-DF2": [-2.7, -5.1, -6.7, -7.8], "optB88-vdW": [-0.4, -3.1, -5.0, -6.4], "HSE06-D3(BJ)": [0.0, -1.2, -3.4, -5.1], "ωB97M-V": [-0.3, -2.9, -4.9, -6.3], "spread": [2.7, 3.9, 3.3, 2.7]}}, "reactions": [{"equation": "N–H* + Si₂Cl₆ → N–Si(SiCl₃)Cl₂* + HCl", "vibrations": "calculated", "over_its_transition_state_from_the_bound_molecule": {"log10_prefactor_per_second_at_250_C": 12.5, "arrhenius_activation_energy_eV_at_250_C": {"r²SCAN+rVV10": 0.63, "rev-vdW-DF2": 0.6, "optB88-vdW": 0.64, "HSE06-D3(BJ)": 0.66, "ωB97M-V": 0.72}, "log10_rate_constant_per_second": {"r²SCAN+rVV10": [5.1, 6.5, 7.5, 8.2], "rev-vdW-DF2": [5.4, 6.7, 7.7, 8.4], "optB88-vdW": [4.9, 6.4, 7.3, 8.1], "HSE06-D3(BJ)": [4.6, 6.1, 7.2, 7.9], "ωB97M-V": [3.9, 5.5, 6.7, 7.5], "spread": [1.5, 1.2, 1.0, 0.9]}}, "log10_reverse_rate_constant_per_second": {"r²SCAN+rVV10": [4.9, 6.3, 7.2, 7.9], "rev-vdW-DF2": [5.3, 6.5, 7.4, 8.1], "optB88-vdW": [4.6, 6.0, 7.0, 7.7], "HSE06-D3(BJ)": [4.4, 5.9, 6.8, 7.6], "ωB97M-V": [3.7, 5.3, 6.4, 7.2], "spread": [1.6, 1.2, 1.0, 0.9]}, "desorption_of_its_by_product": {"log10_prefactor_per_second_at_250_C": 16.5, "arrhenius_activation_energy_eV_at_250_C": {"r²SCAN+rVV10": 0.73, "rev-vdW-DF2": 0.64, "optB88-vdW": 0.67, "HSE06-D3(BJ)": 0.76, "ωB97M-V": 0.7}, "log10_rate_constant_per_second": {"r²SCAN+rVV10": [7.8, 9.5, 10.6, 11.4], "rev-vdW-DF2": [8.9, 10.4, 11.4, 12.1], "optB88-vdW": [8.5, 10.0, 11.1, 11.8], "HSE06-D3(BJ)": [7.5, 9.2, 10.4, 11.2], "ωB97M-V": [8.2, 9.8, 10.8, 11.6], "spread": [1.4, 1.2, 1.0, 0.9]}}, "log10_chance_that_a_colliding_molecule_reacts_before_it_leaves": {"r²SCAN+rVV10": [-0.6, -1.7, -2.4, -3.0], "rev-vdW-DF2": [-1.5, -2.5, -3.1, -3.6], "optB88-vdW": [-0.1, -0.9, -1.8, -2.4], "HSE06-D3(BJ)": [0.0, -0.1, -0.5, -1.3], "ωB97M-V": [-0.4, -1.5, -2.3, -2.9], "spread": [1.5, 2.4, 2.6, 2.3]}, "log10_rate_per_site_per_second_if_it_were_the_only_reaction": {"r²SCAN+rVV10": [3.6, 2.5, 1.7, 1.1], "rev-vdW-DF2": [2.7, 1.7, 1.0, 0.5], "optB88-vdW": [4.0, 3.2, 2.3, 1.7], "HSE06-D3(BJ)": [4.1, 4.1, 3.6, 2.8], "ωB97M-V": [3.5, 2.6, 1.8, 1.2], "spread": [1.4, 2.4, 2.6, 2.3]}}, {"equation": "N–H* + Si₂Cl₆ → N–SiCl₃* + SiHCl₃", "vibrations": "calculated and estimated", "over_its_transition_state_from_the_bound_molecule": {"log10_prefactor_per_second_at_250_C": 13.3, "log10_rate_constant_per_second": {"r²SCAN+rVV10": [2.6, 4.6, 6.0, 7.0], "rev-vdW-DF2": [4.7, 6.3, 7.5, 8.3], "optB88-vdW": [4.5, 6.2, 7.3, 8.1], "HSE06-D3(BJ)": [2.8, 4.8, 6.2, 7.2], "ωB97M-V": [3.5, 5.4, 6.6, 7.6], "spread": [2.1, 1.7, 1.5, 1.3]}}, "log10_rate_per_site_per_second_if_it_were_the_only_reaction": {"r²SCAN+rVV10": [1.2, 0.6, 0.2, 0.0], "rev-vdW-DF2": [2.0, 1.3, 0.8, 0.4], "optB88-vdW": [3.8, 3.1, 2.3, 1.8], "HSE06-D3(BJ)": [2.8, 3.5, 2.7, 2.1], "ωB97M-V": [3.2, 2.5, 1.8, 1.3], "spread": [2.6, 2.9, 2.5, 2.1]}}]}, "notes_on_the_results": {"doubts": ["One of the face's protons moved to, or well towards, another atom under the bound molecule. The binding includes that, and no barrier to it was searched for."]}, "run_times": ["placing of the adsorbate's starts, by geometry alone: 2 s on 4 vCPUs (AMD EPYC).", "relaxations with a learned potential, and not DFT, 2 runs (113 atoms): 2 to 36 s each on one shared H100.", "anneals by molecular dynamics, and relaxations with a learned potential, and not DFT, 3 runs (108 to 113 atoms): 28 to 49 s each on one shared H100.", "search for poses with the learned potential PET-MAD-S 1.6.0 and D3 (113 atoms): 1,746 s on 16 vCPUs (AMD EPYC).", "r²SCAN+rVV10 relaxation, with the learned potential PET-MAD choosing the steps, 15 runs (105 to 113 atoms): 30 to 107 s each on 16 vCPUs (AMD EPYC).", "r²SCAN+rVV10 single point, with a search for lower electronic states, 19 runs (105 to 113 atoms): 33 to 81 s each on 16 vCPUs (AMD EPYC, Intel Xeon).", "r²SCAN+rVV10 relaxation of a molecule in the DFT code, with the learned potential PET-MAD choosing the steps, 3 runs (2 to 8 atoms): 13 to 31 s each on 8 vCPUs (AMD EPYC).", "r²SCAN+rVV10 single point of a molecule in the DFT code, with a search for lower electronic states, 3 runs (2 to 8 atoms): 17 to 22 s each on 8 vCPUs (AMD EPYC, Intel Xeon).", "search for the step's paths with the learned potential PET-MAD and D3(BJ), 2 runs (113 atoms): 8,877 to 9,544 s each on 16 vCPUs (AMD EPYC).", "first guesses at the step's saddles with the learned potential PET-MAD and D3(BJ), 2 runs (113 atoms): 747 to 839 s each on 16 vCPUs (AMD EPYC).", "searches for saddles and their ends with a learned potential, and not DFT, 6 runs (113 atoms): 19 to 445 s each on one shared H100.", "turning groups about their bonds, with no energies, 2 runs: 2 s each on 4 vCPUs (AMD EPYC).", "checks of the proposed structures with the learned potential PET-MAD and D3(BJ), 2 runs (113 atoms): 320 to 1,658 s each on 8 vCPUs (AMD EPYC).", "r²SCAN+rVV10 search for saddles and their ends in the DFT code, with the learned potential PET-MAD choosing the steps, 3 runs (113 atoms): 192 to 1,113 s each on 16 vCPUs (AMD EPYC).", "rev-vdW-DF2 single point of a molecule in the DFT code, with a search for lower electronic states, 3 runs (2 to 8 atoms): 16 to 19 s each on 8 vCPUs (AMD EPYC).", "optB88-vdW single point of a molecule in the DFT code, with a search for lower electronic states, 3 runs (2 to 8 atoms): 9 to 20 s each on 8 vCPUs (AMD EPYC).", "HSE06-D3(BJ) single point of a molecule in the DFT code, with a search for lower electronic states (8 atoms): 11 s on one H200.", "ωB97M-V single point of a molecule in the DFT code, with a search for lower electronic states (8 atoms): 12 s on one H200.", "HSE06-D3(BJ) single point of a molecule in the DFT code, with a search for lower electronic states, 2 runs (2 to 5 atoms): 10 to 23 s each on 8 vCPUs (AMD EPYC, Intel Xeon).", "ωB97M-V single point of a molecule in the DFT code, with a search for lower electronic states, 2 runs (2 to 5 atoms): 22 to 86 s each on 8 vCPUs (AMD EPYC).", "rev-vdW-DF2 single point, with a search for lower electronic states, 2 runs (105 to 113 atoms): 24 to 35 s each on 16 vCPUs (AMD EPYC).", "optB88-vdW single point, with a search for lower electronic states, 2 runs (105 to 113 atoms): 27 s each on 16 vCPUs (AMD EPYC).", "HSE06-D3(BJ) single point, with a search for lower electronic states, 2 runs (105 to 113 atoms): 12 s each on one H200.", "ωB97M-V single point, with a search for lower electronic states, 2 runs (105 to 113 atoms): 25 to 26 s each on one H200.", "rev-vdW-DF2 single points on 4 structures in the DFT code, with a search for lower electronic states (113 atoms): 103 s on 16 vCPUs (AMD EPYC).", "optB88-vdW single points on 4 structures in the DFT code, with a search for lower electronic states (113 atoms): 108 s on 16 vCPUs (AMD EPYC).", "HSE06-D3(BJ) single points on 4 structures in the DFT code, with a search for lower electronic states (113 atoms): 64 s on one H200.", "ωB97M-V single points on 4 structures in the DFT code, with a search for lower electronic states (113 atoms): 91 s on one H200.", "rev-vdW-DF2 single points on 6 structures in the DFT code, with a search for lower electronic states (113 atoms): 160 s on 16 vCPUs (AMD EPYC).", "optB88-vdW single points on 6 structures in the DFT code, with a search for lower electronic states (113 atoms): 218 s on 16 vCPUs (AMD EPYC).", "HSE06-D3(BJ) single points on 6 structures in the DFT code, with a search for lower electronic states (113 atoms): 74 s on one H200.", "ωB97M-V single points on 6 structures in the DFT code, with a search for lower electronic states (113 atoms): 148 s on one H200.", "r²SCAN+rVV10 force constants by finite differences in the DFT code, 7 runs (105 to 113 atoms): 129 to 515 s each on 16 vCPUs (AMD EPYC).", "r²SCAN+rVV10 force constants by finite differences in the DFT code, 2 runs (2 to 8 atoms): 26 to 174 s each on 8 vCPUs (AMD EPYC)."]}